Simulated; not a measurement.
{"formula": "Li2SnN2", "space_group": "P-3m1", "property": "effective masses", "method": {"name": "r²SCAN without spin–orbit coupling or phonons, as the bare bands' conductivity masses, averaged over each edge's carriers at 300 K", "program": "The DFT code and BoltzTraP2 26.3.1", "known_error": "In our tests against HSE06 with spin–orbit coupling, r²SCAN's mean masses were 8% off for the electrons of 12 semiconductors and 13% off for the holes of nine, which were mostly too light."}, "notes": ["A carrier's mass is the harmonic mean over directions.", "The distance to the next band is the least at one k-point, among the states within 0.1 eV of the edge.", "Coordinates of k are in the reciprocal axes of the conventional cell.", "The remaining notes are on the crystal's structure and ground state.", "The gap in r²SCAN is typically 20 to 30% too narrow, by our tests."], "structure": {"cell": {"a": 3.257, "c": 5.437}, "sites": [["Li", "2d", "1/3", "2/3", 0.3793], ["Sn", "1a", 0, 0, 0], ["N", "2d", "1/3", "2/3", 0.7742]], "relaxed_in": "r²SCAN", "starting_structure": "a calculated one from the Materials Project"}, "values": {"electron_mass_mₑ": 0.28, "electron_masses_by_direction_mₑ": {"in the ab plane": 0.26, "along c": 0.32}, "electron_density_of_states_mass_mₑ": 0.27, "effective_density_of_conduction_states_at_300_K_per_cm3": 3.6e+18, "conduction_bottom_at": "Γ", "distance_to_the_next_conduction_band_eV": 2.33, "hole_mass_mₑ": 0.85, "hole_masses_by_direction_mₑ": {"in the ab plane": 0.63, "along c": 2.9}, "hole_density_of_states_mass_mₑ": 5.0, "effective_density_of_valence_states_at_300_K_per_cm3": 2.8e+20, "valence_top_at": "near k = (0, 0.13, 0.17)", "distance_to_the_next_valence_band_eV": 0.0}, "ground_state": {"method": "r²SCAN", "program": "dft", "energy_above_hull_meV_per_atom": 0, "magnetic_order": "none"}, "run_times": {"this_property": ["r²SCAN single point with band energies, 6 runs (5 atoms, 240 k-points): from 4 s (bands at 250 k-points) to 9 s (bands at 320 k-points) on 4 vCPUs (Intel Xeon), summing to 37 s.", "BoltzTraP2, band interpolation and Boltzmann transport (5 atoms, 6 bands, 642 irreducible k-points): 21 s on 4 vCPUs (AMD EPYC).", "Together these used 3.9 vCPU-minutes."]}}